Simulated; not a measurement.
{"formula": "SeOF2", "space_group": "P2_1", "property": "refractive index and optical absorption", "method": {"name": "r²SCAN+rVV10 by independent particles, moved to HSE06's gap, without excitons, local fields, phonons or spin–orbit coupling", "program": "dft", "known_error": "In our tests on 54 crystals with direct gaps over 1.2 eV, it missed the refractive index measured below the gap by 3% on average, while Abbe numbers were about a quarter too high, and absorption near the edge was often only half the measured."}, "notes": ["Local fields would lower the index and the absorption most for light polarised perpendicular to its chains.", "Coordinates of k are in the reciprocal axes of the conventional cell.", "The remaining notes are on the crystal's structure and ground state.", "The gap of a halide in r²SCAN+rVV10 is typically 25 to 35% too narrow, by our tests."], "caution": "Some of these results are doubtful; see the notes after them.", "structure": {"cell": {"a": 5.203, "b": 7.462, "c": 5.721, "beta": 102.7}, "sites": [["Se", "2a", 0.0323, 0, 0.2916], ["Se", "2a", 0.3633, 0.7084, 0.0867], ["O", "2a", 0.1221, 0.7741, 0.2525], ["O", "2a", 0.2002, 0.504, -0.0068], ["F", "2a", 0.1465, 0.7952, 0.7927], ["F", "2a", 0.2289, 0.4013, 0.591], ["F", "2a", 0.2952, 0.0676, 0.123], ["F", "2a", 0.4809, 0.0781, 0.6601]], "relaxed_in": "r²SCAN+rVV10", "starting_structure": "a calculated one from the Alexandria database"}, "values": {"refractive_index_at_long_wavelengths": 1.8, "electronic_permittivity": 3.24, "refractive_index_at_589_nm": 1.83, "refractive_index_at_589_nm_by_polarisation": {"at 35° from c": 1.81, "along b": 1.84, "at 22° from a": 1.84}, "birefringence_at_long_wavelengths": 0.025, "birefringence_at_589_nm": 0.029, "abbe_number": 36, "onset_of_direct_absorption_at_1_per_μm_eV": 5.96, "onset_above_band_gap_eV": 0.03, "onset_of_direct_absorption_at_10_per_μm_eV": 6.01, "direct_absorption_at_589_nm_per_μm": 0, "efficiency_of_an_ideal_solar_cell_0.5_μm_thick_by_direct_absorption_percent": 0.0}, "ground_state": {"method": "r²SCAN+rVV10", "program": "dft", "energy_above_hull_meV_per_atom": 78, "magnetic_order": "none"}, "notes_on_the_results": {"notes": ["Every transition is moved up by 1.11 eV, which makes the least direct gap 5.96 eV, as in HSE06. The band gap in HSE06 is 5.93 eV, and without phonons nothing is absorbed between the two.", "The transition across r²SCAN+rVV10's least direct gap, at a point near k = (0.06, 0, 0.19), is weak: its Kane energy 2|p|²/m is 0.66 eV, as a mean over polarisations. The first transition at that point whose mean Kane energy is 1 eV or more lies 0.60 eV higher. But absorption is strong just above that gap, so the transition across the least direct gap doesn't describe the edge.", "The polarisations' onsets lie close together: their spread, from where one reaches 1 per μm to where all do, is 0.03 eV.", "Up to 13 eV, the mean ε₂, smoothed by 0.1 eV, has peaks of 3.9 at 6.6 eV, 5.6 at 8.7 eV, 3.4 at 10.3 eV and 2.0 at 11.7 eV.", "Spin–orbit coupling, which is left out, narrows the band gap by 0.08 eV, and may move the onsets by as much.", "The onsets share the error of HSE06's gap. In our tests on crystals other than halides to which it gave 4 to 6 eV, HSE06 missed 14 measured band gaps by 0.4 eV on average, nearly always too narrow, and 28 edges of absorption by as much, either way.", "The remaining notes are on the crystal's structure and ground state.", "The crystal lies 78 meV per atom above another structure of this formula, a measured one (COD 4031233) in space group Pca2_1, made of separate SeOF₂ molecules."]}, "run_times": {"this_property": ["HSE06 single point with band energies (16 atoms, 24 k-points, bands at 6 k-points): 17 s on 16 vCPUs (Intel Xeon).", "r²SCAN+rVV10 single point with independent-particle optics (16 atoms, 72 k-points, 120 bands, k·p interpolation between the k-points): 75 s on 4 vCPUs (Intel Xeon).", "r²SCAN+rVV10 single point with independent-particle optics (16 atoms, 72 k-points, 1 k-point for the optics, 31 empty bands): 53 s on 4 vCPUs (Intel Xeon).", "Together these used 13 vCPU-minutes."]}}